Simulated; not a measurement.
{"formula": "PdVSe4", "space_group": "C2/m", "property": "Bader charges", "method": {"name": "r²SCAN+rVV10, with Bader's analysis of the density", "program": "our DFT code", "known_error": "In our tests on over 100 crystals, our DFT code's and VASP's mean charges of an element differed by 0.01 e in the median, and by about 0.3 e at most, in perchlorates, where our DFT code's match a calculation with all the electrons."}, "notes": ["Sites are numbered by element in the order of the structure's list, and are given only where an element's atoms differ by 0.05 e or more.", "A Bader charge is not an oxidation state: in a salt it's usually smaller, and in an alloy it also counts how the atoms share the space.", "Our own script averages the atoms' charges, and gives any maximum of the density on a bond between two like atoms of a non-metal or metalloid to those atoms.", "Electrons between the atoms, as in an electride, count as an atom's unless the density has a maximum there.", "The remaining notes are on the crystal's structure and ground state.", "Without a U, r²SCAN+rVV10 can turn an insulating sulfide or selenide with moments into a metal, as r²SCAN did GaV₄S₈ in our tests, though most such metals had no gap in HSE06 either.", "r²SCAN+rVV10 can give a metal moments that are too large, or that the real one lacks, and can choose the wrong order."], "values": {"mean_charges_e": {"Pd": 0.3, "V": 1.42, "Se": -0.43}, "charges_of_unlike_sites_e": {"Se1": -0.51, "Se2": -0.34}, "mean_basin_volumes_Å3": {"Pd": 15.3, "V": 10.0, "Se": 24.5}}, "structure": {"cell": {"a": 12.733, "b": 3.539, "c": 6.325, "beta": 120.18}, "sites": [["Pd", "2a", 0, 0, 0], ["V", "2d", 0, 0.5, 0.5], ["Se", "4i", 0.1281, 0, 0.4613], ["Se", "4i", 0.3706, 0, 0.04]], "relaxed_in": "r²SCAN+rVV10", "starting_structure": "a calculated one from the Alexandria database"}, "ground_state": {"method": "r²SCAN+rVV10", "program": "our DFT code", "energy_above_hull_meV_per_atom": 52, "magnetic_order": "antiferromagnetic"}, "run_times": {"this_property": ["Our DFT code, r²SCAN+rVV10 single point with Bader charges (12 atoms, 384 k-points, spin-polarised): 74 s on 16 vCPUs (Intel Xeon)."]}}